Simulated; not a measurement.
{"material": "amorphous SiO₂/largely crystalline HfO₂ with an oxide layer of 75% Al and 25% Pb", "family": "dipole layers between amorphous silica and largely crystalline hafnia", "design": {"dopant": "Pb", "codopant": "Al", "share": 75}, "added_cations_1e14_per_cm2": {"Al": 5.44, "Pb": 1.81}, "method": "Learned potentials made this structure. NEP89 quenched the two films, and PET-MAD relaxed them, and then, with every mass set to 25 u, melted the middle of the stack at 5000 K, held it at 3200 K for 4.5 ps, cooled it to 1400 K in 9 ps and then to 100 K, and relaxed it. r²SCAN at 500 eV (PAW, Γ point, dipole correction) then relaxed it for up to 12 steps, towards 0.12 eV/Å. Atoms tagged 0 stayed where the potentials put them, and those tagged 2 moved as one body. The undoped stacks' and crystalline oxides' values were calculated beforehand in the DFT code, with the same PAW files. A threshold shift is the vacuum step of a blank, which is the same stack with a layer of HfO₂, less this stack's.", "check_against_measurements": "This method missed its check: for six elements, differences between mean shifts were 0.32 V off, where 0.25 was allowed and predicting no change gives 0.44. That supports a large change's direction, and not its size. The other quantities are unchecked. Measured with Al alone, in other stacks: +40 mV for each 10¹⁴/cm² (Suarez-Segovia et al., IEEE Electron Device Letters), and +0.12 V for 0.56 nm of its oxide (Zheng et al., IEEE Transactions on Electron Devices, 2022). No measured shift was compared for Pb.", "limits": "There is no silicon channel, gate metal or fixed charge, and the layer was put at the interface by hand. The potentials have no explicit long-range electrostatics. PET-MAD's energies favour large dipoles more than r²SCAN's do, so it probably exaggerates differences between layers. The slab's free faces can set its gap. The melt's height is fixed by an assumed volume for each oxide, which the added thickness mostly repeats.", "note": "This is one small glass. Its step scatters from glass to glass by 0.6 to 1.2 V, depending on the layer, so only the mean of many is a prediction. A state's shares are as the DFT code divides it among the atoms, and another division would give other shares.", "zero_of_the_shifts": "The blank only adds HfO₂ to HfO₂, which should shift nothing, yet its vacuum step lies 0.26 ± 0.05 V from that of the stack with no layer, for an unknown cause. So the zero of these shifts is unsure by about that much, and those from the blank were mostly more negative than the measured ones. This layer's mean shift is negative from the blank and positive from the stack with no layer, so the calculation doesn't show which way it moves a threshold.", "threshold_shift_of_all_cells_V": {"mean": -0.208, "standard_error": 0.081, "cells": 128, "mean_from_the_stack_with_no_layer": 0.057}, "r2SCAN": {"vacuum_step_hafnia_less_silica_eV": -1.149, "slab_gap_eV": 3.822, "highest_filled_state_shares": {"O": 0.8, "Si": 0.03, "Hf": 0.0, "Al": 0.0, "Pb": 0.16}, "lowest_empty_state_shares": {"O": 0.46, "Si": 0.0, "Hf": 0.52, "Al": 0.0, "Pb": 0.02}, "threshold_shift_V": -0.118, "largest_force_left_eV_per_angstrom": 0.058, "dopants": {"Al": {"effective_coordination_number": 3.97, "oxygen_bond_angstrom": 1.78, "share_of_its_oxygens_on_Si": 0.45, "share_of_its_oxygens_on_Hf": 0.6}, "Pb": {"effective_coordination_number": 3.73, "oxygen_bond_angstrom": 2.369, "share_of_its_oxygens_on_Si": 0.56, "share_of_its_oxygens_on_Hf": 0.44}}, "Si_O_Si_bridges": 40, "oxygens_on_one_Si": 16, "O_O_bonds": 0}, "structure_from_the_learned_potentials": {"cell_angstrom": [10.5, 10.5, 29.0], "elements": "O O Si O O O O O O Si Si O Si Si Si O O O Si O O O Si O O O Si Si O O Si O O O Si O Si O O Si O O O O O Si O Si O Si Si O O Si Si Si O O O O O Si O O O O Si Si O O O O Hf O O Hf Hf O O Hf O O O Hf O O O O O O O O O Hf O O O Hf Hf O O Hf O Hf O O Hf O Hf O Hf O O O Hf O Hf Hf O O O O O Hf Hf O Hf Hf Hf Hf O O O O O O Hf O O O O Hf O O Al Pb Pb Al O Al O O O O O Al O Al O O O Al O", "tags": "0111101110000010111110111110000101101110001000100110001101101110110101012112212111112221121122221122211112222121211112222211211211111122112222221111111111111111111", "positions_angstrom": [[4.499, 5.243, 8.162], [0.966, 4.544, 11.949], [3.233, 3.302, 15.149], [9.322, 4.215, 13.31], [5.723, 1.063, 14.366], [5.368, 9.921, 7.992], [4.293, 6.963, 13.265], [7.798, 7.764, 13.384], [10.011, 6.708, 12.396], [0.792, 3.009, 8.813], [7.914, 2.068, 6.539], [8.447, 5.785, 8.672], [2.76, 0.124, 5.798], [0.438, 2.083, 6.028], [7.641, 6.102, 10.024], [2.792, 8.955, 5.385], [0.049, 2.21, 14.767], [6.131, 6.494, 9.636], [0.004, 5.319, 13.029], [5.973, 5.136, 12.867], [8.212, 7.392, 10.749], [0.823, 3.657, 5.644], [3.978, 7.601, 11.782], [5.835, 0.694, 10.037], [9.452, 9.319, 11.997], [8.231, 1.916, 14.011], [6.277, 4.158, 11.635], [3.788, 9.513, 8.186], [1.086, 4.467, 8.094], [6.609, 2.054, 5.534], [2.963, 7.455, 6.216], [3.772, 6.496, 10.595], [4.731, 3.863, 5.908], [6.351, 3.3, 15.042], [4.795, 5.598, 9.705], [4.02, 1.155, 5.38], [0.81, 3.133, 11.164], [8.817, 3.814, 15.867], [4.1, 0.558, 12.039], [8.201, 5.135, 7.215], [9.337, 1.757, 5.785], [6.716, 5.608, 6.646], [10.117, 3.076, 9.967], [8.079, 3.522, 7.243], [2.84, 0.066, 7.418], [6.01, 0.874, 8.408], [1.954, 2.849, 9.979], [5.057, 2.26, 6.066], [9.622, 5.495, 6.445], [9.262, 3.112, 14.499], [6.674, 2.258, 13.826], [3.342, 8.028, 7.693], [1.396, 0.926, 5.338], [5.08, 5.308, 6.633], [4.714, 10.233, 10.825], [4.961, 5.675, 14.001], [7.493, 1.018, 7.729], [5.112, 8.737, 11.405], [5.09, 4.213, 10.525], [1.676, 6.366, 6.232], [3.229, 0.491, 17.833], [8.03, 7.973, 14.972], [7.615, 4.736, 10.923], [4.261, 6.503, 5.835], [3.531, 9.812, 9.754], [0.64, 5.694, 14.453], [0.707, 5.04, 6.582], [8.874, 7.86, 12.148], [0.707, 1.94, 7.61], [0.718, 1.909, 12.179], [5.08, 1.998, 7.679], [8.506, 6.551, 15.695], [9.062, 4.684, 22.123], [5.415, 4.495, 20.053], [8.385, 2.056, 19.107], [3.81, 2.097, 23.228], [7.31, 2.098, 23.23], [5.795, 5.983, 15.333], [5.559, 6.046, 23.603], [0.486, 9.085, 19.339], [4.109, 2.454, 16.24], [3.309, 2.774, 18.954], [9.565, 7.458, 19.541], [7.198, 0.346, 19.356], [0.306, 8.82, 21.847], [9.063, 3.242, 23.652], [3.81, 8.82, 21.844], [3.81, 5.813, 18.351], [2.93, 2.095, 14.001], [3.814, 6.098, 21.645], [3.589, 9.813, 14.653], [9.136, 10.173, 20.018], [7.304, 8.818, 21.845], [9.054, 9.932, 22.13], [7.308, 6.1, 21.645], [9.055, 0.798, 23.603], [1.73, 7.452, 19.548], [0.382, 5.72, 19.38], [5.558, 9.936, 22.133], [7.314, 3.569, 21.837], [2.059, 3.239, 23.646], [10.233, 2.023, 19.789], [5.602, 7.38, 19.971], [0.201, 7.02, 15.851], [5.877, 1.954, 19.602], [0.31, 6.1, 21.643], [5.562, 4.686, 22.122], [5.559, 0.801, 23.609], [0.307, 7.343, 23.233], [7.239, 8.895, 18.42], [3.808, 7.344, 23.233], [6.258, 0.548, 17.29], [9.054, 8.488, 23.657], [5.435, 10.037, 20.022], [7.238, 4.962, 16.26], [2.198, 10.031, 20.071], [7.489, 7.166, 19.539], [0.308, 2.096, 23.227], [2.058, 6.044, 23.599], [3.812, 3.568, 21.835], [2.058, 0.797, 23.6], [0.306, 0.849, 21.644], [0.511, 0.79, 18.498], [7.104, 3.714, 19.324], [7.305, 7.344, 23.234], [6.501, 3.395, 17.466], [1.943, 2.189, 17.478], [2.058, 9.931, 22.128], [2.625, 9.539, 16.509], [3.822, 7.494, 19.208], [0.374, 5.984, 17.468], [9.059, 4.568, 20.016], [2.085, 4.816, 20.099], [1.88, 8.034, 15.2], [3.816, 0.849, 21.646], [2.058, 8.487, 23.656], [4.049, 0.969, 19.59], [0.614, 3.315, 18.629], [7.306, 0.85, 21.646], [0.31, 3.569, 21.833], [5.555, 8.49, 23.662], [2.062, 4.683, 22.122], [9.058, 6.046, 23.601], [5.561, 3.244, 23.648], [2.326, 8.877, 13.731], [0.765, 10.097, 11.136], [9.769, 0.26, 16.233], [5.813, 2.106, 16.421], [6.804, 8.72, 15.659], [1.25, 1.402, 13.82], [4.344, 8.631, 17.499], [1.53, 0.668, 15.949], [2.55, 8.3, 12.106], [1.954, 3.596, 16.061], [9.507, 8.688, 15.221], [6.042, 9.24, 17.104], [6.387, 2.684, 12.296], [3.707, 4.442, 19.43], [0.825, 8.866, 17.371], [3.819, 4.562, 14.348], [7.333, 5.652, 18.25], [4.13, 0.72, 13.743], [1.28, 10.226, 13.36]]}, "structure_after_r2SCAN": {"cell_angstrom": [10.5, 10.5, 29.0], "elements": "O O Si O O O O O O Si Si O Si Si Si O O O Si O O O Si O O O Si Si O O Si O O O Si O Si O O Si O O O O O Si O Si O Si Si O O Si Si Si O O O O O Si O O O O Si Si O O O O Hf O O Hf Hf O O Hf O O O Hf O O O O O O O O O Hf O O O Hf Hf O O Hf O Hf O O Hf O Hf O Hf O O O Hf O Hf Hf O O O O O Hf Hf O Hf Hf Hf Hf O O O O O O Hf O O O O Hf O O Al Pb Pb Al O Al O O O O O Al O Al O O O Al O", "tags": "0111101110000010111110111110000101101110001000100110001101101110110101012112212111112221121122221122211112222121211112222211211211111122112222221111111111111111111", "positions_angstrom": [[4.499, 5.243, 8.162], [1.183, 4.577, 11.903], [3.41, 3.365, 15.159], [9.533, 4.223, 13.252], [5.887, 1.127, 14.408], [5.368, 9.921, 7.992], [4.431, 7.012, 13.261], [8.003, 7.804, 13.391], [10.135, 6.678, 12.26], [0.792, 3.009, 8.813], [7.914, 2.068, 6.539], [8.447, 5.785, 8.672], [2.76, 0.124, 5.798], [0.438, 2.083, 6.028], [7.672, 6.114, 10.031], [2.792, 8.955, 5.385], [0.202, 2.237, 14.776], [6.158, 6.49, 9.637], [0.187, 5.348, 12.957], [6.101, 5.182, 12.858], [8.231, 7.407, 10.762], [0.823, 3.657, 5.644], [4.062, 7.609, 11.777], [5.87, 0.702, 10.031], [9.636, 9.295, 11.928], [8.385, 1.982, 13.982], [6.346, 4.177, 11.634], [3.788, 9.513, 8.186], [1.086, 4.467, 8.094], [6.609, 2.054, 5.534], [2.963, 7.455, 6.216], [3.811, 6.502, 10.601], [4.731, 3.863, 5.908], [6.521, 3.382, 15.034], [4.824, 5.594, 9.706], [4.02, 1.155, 5.38], [0.979, 3.146, 11.156], [8.99, 3.91, 15.812], [4.21, 0.53, 12.067], [8.201, 5.135, 7.215], [9.337, 1.757, 5.785], [6.716, 5.608, 6.646], [10.2, 3.084, 10.04], [8.079, 3.522, 7.243], [2.84, 0.066, 7.418], [6.01, 0.874, 8.408], [2.032, 2.834, 9.904], [5.057, 2.26, 6.066], [9.622, 5.495, 6.445], [9.436, 3.157, 14.471], [6.826, 2.318, 13.836], [3.342, 8.028, 7.693], [1.396, 0.926, 5.338], [5.08, 5.308, 6.633], [4.774, 10.226, 10.816], [5.114, 5.738, 14.004], [7.493, 1.018, 7.729], [5.195, 8.724, 11.346], [5.139, 4.225, 10.544], [1.676, 6.366, 6.232], [3.423, 0.581, 17.847], [8.246, 8.048, 14.97], [7.676, 4.737, 10.905], [4.261, 6.503, 5.835], [3.558, 9.826, 9.762], [0.805, 5.789, 14.374], [0.707, 5.04, 6.582], [9.018, 7.858, 12.102], [0.707, 1.94, 7.61], [0.952, 1.959, 12.214], [5.08, 1.998, 7.679], [8.697, 6.627, 15.702], [9.263, 4.79, 22.136], [5.616, 4.594, 20.061], [8.589, 2.15, 19.108], [4.012, 2.203, 23.241], [7.512, 2.204, 23.243], [5.964, 6.062, 15.323], [5.761, 6.152, 23.616], [0.685, 9.169, 19.365], [4.297, 2.576, 16.284], [3.51, 2.876, 18.984], [9.762, 7.549, 19.561], [7.403, 0.447, 19.364], [0.508, 8.926, 21.86], [9.264, 3.348, 23.665], [4.011, 8.925, 21.857], [4.018, 5.936, 18.382], [3.136, 2.139, 14.031], [4.015, 6.204, 21.658], [3.772, 9.86, 14.673], [9.333, 10.272, 20.032], [7.506, 8.924, 21.858], [9.256, 10.038, 22.143], [7.509, 6.206, 21.658], [9.257, 0.904, 23.616], [1.927, 7.55, 19.576], [0.588, 5.811, 19.392], [5.759, 10.042, 22.146], [7.516, 3.675, 21.85], [2.26, 3.345, 23.659], [10.428, 2.128, 19.797], [5.814, 7.486, 20.004], [0.401, 7.06, 15.828], [6.084, 2.05, 19.596], [0.512, 6.206, 21.656], [5.764, 4.792, 22.134], [5.76, 0.907, 23.622], [0.508, 7.449, 23.246], [7.444, 8.99, 18.427], [4.01, 7.45, 23.246], [6.456, 0.642, 17.291], [9.256, 8.594, 23.67], [5.638, 10.142, 20.038], [7.415, 5.048, 16.25], [2.408, 10.124, 20.087], [7.691, 7.254, 19.533], [0.51, 2.202, 23.24], [2.259, 6.15, 23.612], [4.014, 3.674, 21.848], [2.26, 0.903, 23.613], [0.507, 0.955, 21.656], [0.718, 0.895, 18.521], [7.301, 3.804, 19.321], [7.506, 7.449, 23.247], [6.718, 3.472, 17.462], [2.144, 2.276, 17.5], [2.259, 10.037, 22.141], [2.829, 9.612, 16.536], [4.036, 7.608, 19.251], [0.579, 6.087, 17.48], [9.258, 4.666, 20.029], [2.296, 4.918, 20.113], [2.073, 8.09, 15.235], [4.017, 0.955, 21.659], [2.259, 8.593, 23.669], [4.245, 1.065, 19.6], [0.82, 3.412, 18.652], [7.507, 0.955, 21.659], [0.512, 3.675, 21.846], [5.757, 8.596, 23.675], [2.263, 4.789, 22.134], [9.26, 6.152, 23.614], [5.762, 3.35, 23.661], [2.494, 8.931, 13.76], [0.944, 10.155, 11.157], [9.978, 0.298, 16.265], [6.0, 2.194, 16.431], [7.036, 8.814, 15.668], [1.444, 1.445, 13.872], [4.562, 8.734, 17.524], [1.736, 0.746, 15.956], [2.655, 8.329, 12.135], [2.104, 3.64, 16.04], [9.731, 8.749, 15.21], [6.254, 9.336, 17.109], [6.469, 2.714, 12.313], [3.912, 4.55, 19.44], [1.033, 8.976, 17.398], [3.97, 4.632, 14.359], [7.535, 5.748, 18.241], [4.312, 0.759, 13.757], [1.437, 10.27, 13.409]]}, "run_times": ["melt and quench of 2 cells with the learned potential PET-MAD, 64 runs (163 atoms): 2,264 to 5,360 s each on 4 vCPUs (AMD EPYC, Intel Xeon).", "r²SCAN relaxation, 128 runs (163 atoms): 98 to 851 s each on 16 vCPUs (AMD EPYC, Intel Xeon).", "HSE06 single point, 4 runs (163 atoms): 408 to 839 s each on 16 vCPUs (AMD EPYC, Intel Xeon)."]}